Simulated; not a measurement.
{"formula": "CoPdIn2", "space_group": "P4/mmm", "property": "magnetocrystalline anisotropy and orbital moments", "method": {"name": "r²SCAN with spin–orbit coupling, in the projected form, by second variation, summed by tetrahedra", "program": "dft", "known_error": "On 20 ferromagnetic metals in our tests, given their measured structures and orders, it had the measured easy direction for 16 and the anisotropy constant within a factor of two for 10, but another order can reverse its sign. r²SCAN has no unique form for spins that can tilt. On 60 random magnets with small cells, in the DFT code but with smearing, older PAW data and coarser k-meshes, the spin–orbit part in its multicollinear form, which we trust less, differed from the projected form's by a median of 21%, and had the other sign for 6. In the projected form, second variation came within 10% of self-consistent runs for 56 of the 58 of those that had both."}, "notes": ["The anisotropy is for 0 K, and includes the dipolar energy. We haven't tested the orbital moments against measurements.", "The remaining notes are on the crystal's structure and ground state.", "r²SCAN puts the magnetic metals Cr, Fe and Co too low in energy beside many of their compounds, so one that has been made can seem unstable, most of all where that element is among its competing phases.", "r²SCAN can give a metal moments that are too large, or that the real one lacks, and can choose the wrong order."], "values": {"anisotropy_constant_MJ_per_m3": -0.1, "anisotropy_energy_meV_per_magnetic_atom": -0.042, "easy_plane_at_right_angles_to": "c", "direction_is_clear_of_the_k_point_error": true, "field_that_turns_it_out_of_the_plane_T": 1.1, "spin_magnetisation_T": 0.24, "orbital_moments_μB": {"spins along c": {"Co": 0.056, "Pd": 0.0}, "spins along a": {"Co": 0.074, "Pd": 0.003}}}, "structure": {"cell": {"a": 3.2, "c": 6.413}, "sites": [["Co", "1a", 0, 0, 0], ["Pd", "1b", 0, 0, 0.5], ["In", "2h", 0.5, 0.5, 0.2367]], "relaxed_in": "r²SCAN", "starting_structure": "a calculated one from the Alexandria database"}, "ground_state": {"method": "r²SCAN", "program": "dft", "energy_above_hull_meV_per_atom": 164, "magnetic_order": "ferromagnetic"}, "notes_on_the_results": {"notes": ["Spin–orbit coupling is added to the collinear state by second variation. In r²SCAN the spin moments within atomic spheres are Co 1.41, Pd 0.05 μB.", "The spins lie in the plane at right angles to c. Along c they cost 0.042 meV per magnetic atom more, so K = −0.104 MJ/m³, to within about 0.018 from the k-points and how they are summed.", "In meV per magnetic atom, the energy along a less that along c is made of −0.0329 from spin–orbit coupling in second variation with smearing, −0.0012 from removing the smearing and −0.0083 from the dipolar fields between the atoms (without a sample's shape). Half the change in each element's spin–orbit energy is Co −0.0486, Pd −0.0038, In +0.0196. That splits what two elements cause together equally between them, and would add up to the first part if second order were exact.", "Orbital moments are means over a site's atoms, projected on orthogonalised (Löwdin) atomic orbitals, in second variation, and positive where parallel to the atom's spin.", "As a magnet it has no easy axis, and so no magnetic hardness.", "The dipolar part is summed over the spin density of the run without spin–orbit coupling. It leaves out each atom's field on itself, taking an atom to be all the points that lie nearest to it. With touching spheres as the atoms, it would be −0.0074 meV per magnetic atom, in place of −0.0083.", "In its projected form, r²SCAN sees the spin density only along the direction that is being tested, so a tilt of the spins away from that direction has no exchange field.", "The finest k-mesh has 4,096 points. The directions' energies are summed on it by tetrahedra, which have no smearing but converge more slowly with the k-mesh. The density, the spin and orbital moments and the elements' shares have a Gaussian smearing of 0.1 eV. The PAW data and the cutoff, of 561 eV, are the defaults of the DFT code."]}, "run_times": {"this_property": ["r²SCAN single point (4 atoms, 512 k-points, spin-polarised): 13 s on 4 vCPUs (Intel Xeon).", "NumPy and SciPy, dipolar sum over the spin density: 2 s on 4 vCPUs (Intel Xeon).", "r²SCAN single point with force-theorem magnetic anisotropy, continued from the converged state (4 atoms, 512 k-points, 4,096-point k-mesh for the non-self-consistent bands, spin-polarised): 75 s on 4 vCPUs (Intel Xeon).", "Together these used 6.0 vCPU-minutes."]}}